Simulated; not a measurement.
{"formula": "CsTbCdTe3", "space_group": "Cmcm", "property": "electronic permittivity and Born charges", "method": {"name": "HSE06 perturbation theory, with the ions held, on the structure from r²SCAN+rVV10", "program": "our DFT code", "known_error": "In our tests of HSE06 on 19 crystals without moments, the electronic permittivity was typically 2% from the measured one, and at worst 35% too low, but no tested crystal had 4f in the core."}, "notes": ["The structure's stability wasn't tested in HSE06.", "The values leave out spin–orbit coupling.", "The remaining notes are on the crystal's structure and ground state.", "Tb is calculated as trivalent, with its 4f electrons held in the core, so their moment and levels are left out. Its PAW file is pslibrary's, regenerated with an added f projector that was set by agreement with VASP.", "The gap in r²SCAN+rVV10 is typically 20 to 30% too narrow, by our tests.", "With spin–orbit coupling a gap in r²SCAN+rVV10 is usually too narrow, so it needn't be nearer the real one than the gap without.", "The ground state's values with spin–orbit coupling are our DFT code's without it, plus the changes that VASP finds in r²SCAN, since our DFT code can't add it with our PAW files that hold 4f electrons in the core."], "caution": "Some of these results are doubtful; see the notes after them.", "values": {"electronic_permittivity": null, "refractive_index": null, "principal_refractive_indices": null, "birefringence": null, "reflectance_below_the_gap": null, "electronic_polarisability_Å3_per_formula_unit": null, "electronic_permittivity_tensor": null, "born_charges_e": null}, "structure": {"cell": {"a": 4.502, "b": 16.719, "c": 11.79}, "sites": [["Cs", "4c", 0, 0.2516, 0.25], ["Tb", "4a", 0, 0, 0], ["Cd", "4c", 0, 0.541, 0.25], ["Te", "4c", 0, 0.9357, 0.25], ["Te", "8f", 0, 0.3748, 0.5459]], "relaxed_in": "r²SCAN+rVV10", "starting_structure": "a measured one from the Crystallography Open Database"}, "ground_state": {"method": "r²SCAN+rVV10", "program": "our DFT code", "energy_above_hull_meV_per_atom": 0, "magnetic_order_without_4f_moments": "none"}, "notes_on_the_results": {"notes": ["The field's first k-mesh was too coarse, so HSE06's response is from a finer one.", "The numbers that follow are only as calculated, and are too unsure to count as results. The response to a field didn't converge with the k-points of our usual mesh, nor with those of a finer one.", "Electronic permittivity ε∞, with the ions held: 6.41 along a, 4.76 along b and 6.62 along c, with a mean of 5.93. Well below the gap and above the vibrations, the mean gives a refractive index of 2.435, and the birefringence is 0.390.", "Born charges in e, as means over directions: Cs +1.46 (principal values +1.13, +1.33 and +1.91), Tb +3.56 (principal values +1.72, +4.41 and +4.54), Cd +1.56 (principal values +0.83, +1.88 and +1.96), Te1 −2.23 (principal values −3.25, −2.21 and −1.23), Te2 −2.17 (principal values −2.67, −2.23 and −1.61).", "The remaining notes are on the crystal's structure and ground state.", "The ground state's band edges weren't searched for again with spin–orbit coupling, so its gap with that may be too wide."]}, "run_times": {"this_property": ["Our DFT code, HSE06 single point (12 atoms, 12 k-points): 78 s on 16 vCPUs (AMD EPYC).", "Our DFT code, HSE06 DFPT permittivity and Born charges with their ground state, 2 runs (12 atoms): 15 min (12 k-points) and 6.0 h (60 k-points) on 32 vCPUs (AMD EPYC).", "Our DFT code, r²SCAN DFPT permittivity and Born charges with their ground state (12 atoms, 12 k-points): 6.0 min on 4 vCPUs (AMD EPYC).", "Our DFT code, r²SCAN DFPT permittivity and Born charges with their ground state, 2 runs (12 atoms): 4.8 min (60 k-points) and 5.3 min (48 k-points, 256-point k-mesh for the field's response in a reduced basis) on 16 vCPUs (AMD EPYC).", "Together these used 203 vCPU-hours."]}}